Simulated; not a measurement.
{"material": "amorphous Al₈₇Y₈Hf₅ oxide", "family": "amorphous high-κ oxides", "design": {"base": "Al", "second": "Y", "second_percent": 8, "third": "Hf", "third_percent": 5, "fourth": null, "fourth_percent": 0, "nitrogen": 0}, "nominal_atomic_percent": {"Al": 34.46, "Hf": 1.98, "O": 60.4, "Y": 3.17}, "method": "One cell of this glass, which learned potentials quenched from the melt and DFT then relaxed. One cell's values scatter about the glass's. Springs kept the hot anions from pairing. So fast a quench leaves more disorder than a real glass has, and the composition may really crystallise or unmix. VASP then calculated the cells in r²SCAN+rVV10 at one k-point, without spin. A cell counts as relaxed if no force is over 0.15 eV/Å. A learned potential proposes how the ions follow a strain or a field, and directions in which it slides are pinned. That can leave one cell's modulus a fifth too high. The moduli are Voigt's averages, an upper bound. Neighbours are counted within 1.32 times the cation's usual distance to its three nearest anions, and their means are over the cations. The mean bond length averages each kind of bond's median. The formation energy is from the elements' crystals and molecules, whose runs had their own cutoff and k-meshes, with no correction. The electrons' responses are plain r²SCAN's. The spectrum is of independent electrons on a finer mesh, with the empty bands raised by HSE06's shift. Tauc's line is fitted where α is 30,000 to 200,000 per cm, and no gap is given where it ends well below the cells' lowest transitions. The index is at 633 nm, from ε∞ in a finite field, with that spectrum's dispersion.", "check_against_measurements": {"summary": "Against measurements on dense films and bulk glasses of oxides and oxynitrides, this method's mean error, and its root-mean-square error in a change, were: density 1% low and 5% (45 cases); Young's modulus 18% low and 21% (29 cases); index 1% high and 3% (34 cases); dielectric constant κ 3% low and 37% (76 cases); Tauc gap 13% low and 23% (31 cases, and 1 with no value). Over amorphous materials of all sorts, they were 1% high and 2% for 50 bond lengths, and 1% high and 13% for 53 coordination numbers. No formation energy or thermal conductivity was compared.", "properties": {"density": {"bar": "met", "least_change_taken_as_resolved": "12%"}, "Young's modulus": {"bar": "missed, with an error in a change of 21% (23% among films), against a bar of 11% and 64% for predicting no change", "least_change_taken_as_resolved": "26%"}, "refractive index": {"bar": "missed, with an error in a change of 4.1% among films, against a bar of 3.5% and 19% for predicting no change", "least_change_taken_as_resolved": "7%"}, "dielectric constant κ": {"bar": "missed, with an error in a change of 37% (45% among films), against a bar of 15% and 90% for predicting no change", "least_change_taken_as_resolved": "57%"}, "Tauc gap": {"bar": "missed, with an error in a change of 23%, against a bar of 9% and 39% for predicting no change", "least_change_taken_as_resolved": "26%"}, "mean bond length": {"bar": "missed, with an error in a change of 2.7% among films, against a bar of 2% and 22% for predicting no change", "least_change_taken_as_resolved": "4%"}, "mean coordination number": {"bar": "missed, with an error in a change of 13% (15% among films), against a bar of 10% and 69% for predicting no change", "least_change_taken_as_resolved": "17%"}}}, "atoms_in_the_cell": {"Al": 35, "Hf": 2, "O": 61, "Y": 3}, "density_g_per_cm3": 3.831, "youngs_modulus_gpa": 165.758, "mean_coordination": 4.85, "mean_bond_length_angstrom": 1.874, "formation_energy_ev_per_atom": -3.321, "static_dielectric_constant": 10.342, "refractive_index": 1.735, "tauc_gap_ev": 6.09, "bulk_modulus_gpa": 125.109, "shear_modulus_gpa": 64.791, "electronic_dielectric_constant": 2.959, "hse06_gap_between_levels_at_gamma_ev": 5.502, "failures": [], "structure_from_the_learned_potential": {"cubic_cell_side_angstrom": 10.415, "positions_angstrom": {"Al": [[7.184, 6.592, 4.821], [4.805, 0.632, 2.544], [4.643, 2.116, 9.656], [4.763, 3.302, 6.897], [0.705, 7.875, 10.367], [5.932, 6.766, 9.933], [2.726, 7.301, 6.0], [0.701, 5.487, 1.596], [1.83, 3.111, 8.885], [9.751, 7.263, 3.612], [9.005, 5.675, 9.363], [1.924, 8.811, 8.088], [9.203, 0.005, 10.105], [3.305, 0.734, 7.306], [0.117, 1.152, 7.398], [6.244, 3.96, 2.91], [7.472, 3.399, 5.228], [9.893, 2.903, 0.298], [9.898, 3.897, 3.625], [6.107, 5.459, 7.565], [5.951, 10.081, 0.31], [5.392, 6.707, 2.357], [7.866, 1.589, 2.131], [5.165, 8.522, 7.454], [8.963, 1.14, 4.602], [10.338, 4.46, 6.714], [3.701, 4.637, 0.981], [4.517, 1.725, 4.806], [2.348, 7.684, 2.996], [8.037, 7.916, 0.764], [10.071, 9.62, 2.42], [4.774, 8.807, 4.406], [3.427, 5.826, 8.727], [7.118, 3.759, 10.132], [3.729, 8.603, 0.553]], "Hf": [[2.427, 4.486, 4.462], [1.575, 10.143, 4.739]], "O": [[2.71, 6.545, 4.347], [3.107, 9.093, 3.802], [4.422, 7.994, 5.905], [6.073, 2.68, 4.105], [7.883, 1.702, 5.848], [8.953, 1.476, 0.699], [10.33, 5.647, 3.281], [6.718, 6.771, 1.196], [7.062, 3.346, 1.452], [4.408, 4.794, 7.685], [2.302, 4.649, 2.083], [6.143, 2.82, 9.079], [3.753, 9.536, 7.839], [5.03, 1.535, 6.624], [5.277, 6.987, 8.29], [1.425, 5.046, 6.019], [5.394, 0.569, 9.377], [7.013, 6.52, 6.53], [0.921, 0.462, 2.892], [6.785, 9.248, 7.322], [10.308, 3.785, 1.728], [7.699, 9.592, 0.177], [4.095, 10.2, 1.203], [9.171, 0.621, 8.444], [7.19, 5.004, 4.012], [8.17, 7.3, 9.506], [2.608, 7.015, 7.729], [3.899, 7.555, 1.996], [0.516, 2.931, 7.604], [5.286, 0.047, 4.165], [1.391, 7.186, 1.593], [8.682, 0.148, 3.152], [4.919, 4.986, 2.373], [8.668, 2.573, 3.477], [6.845, 5.29, 9.277], [8.85, 3.901, 9.757], [2.943, 0.893, 5.55], [3.729, 1.861, 3.147], [3.848, 3.443, 5.361], [5.954, 7.525, 3.827], [10.308, 0.653, 5.656], [0.201, 8.324, 8.624], [8.738, 7.431, 4.985], [1.039, 2.29, 10.235], [1.587, 8.653, 6.154], [10.261, 6.166, 0.124], [6.455, 3.915, 6.615], [2.361, 8.452, 9.921], [9.25, 4.03, 5.382], [10.343, 9.444, 0.626], [2.26, 4.69, 9.466], [3.895, 2.919, 0.588], [0.606, 8.497, 3.619], [8.97, 8.021, 2.225], [4.346, 5.885, 10.324], [3.377, 2.298, 8.334], [1.083, 3.134, 3.947], [6.331, 0.803, 1.69], [9.529, 5.682, 7.699], [1.582, 0.312, 7.862], [5.361, 8.451, 10.322]], "Y": [[6.94, 0.969, 7.683], [1.922, 2.23, 1.983], [8.748, 7.853, 7.312]]}}, "structure_relaxed_by_dft": {"cubic_cell_side_angstrom": 10.331, "positions_angstrom": {"Al": [[7.065, 6.551, 4.748], [4.702, 0.618, 2.468], [4.625, 1.943, 9.647], [4.723, 3.251, 6.926], [0.762, 7.931, 0.037], [6.006, 6.764, 9.844], [2.457, 6.954, 5.975], [0.618, 5.419, 1.568], [1.9, 3.141, 8.869], [9.654, 7.201, 3.605], [8.761, 5.588, 9.189], [1.912, 8.764, 8.012], [9.412, 10.201, 9.911], [3.307, 0.738, 7.214], [0.16, 1.255, 7.333], [6.148, 3.914, 2.885], [7.433, 3.417, 5.187], [9.788, 2.803, 0.269], [9.846, 3.862, 3.591], [6.003, 5.422, 7.489], [6.308, 9.899, 0.231], [5.312, 6.659, 2.214], [7.791, 1.53, 2.124], [5.086, 8.418, 7.291], [8.917, 1.163, 4.571], [0.056, 4.533, 6.605], [3.592, 4.577, 0.889], [4.522, 1.709, 4.767], [2.301, 7.653, 2.921], [8.242, 7.57, 0.698], [9.934, 9.577, 2.476], [4.651, 8.665, 4.348], [3.479, 5.902, 8.744], [7.022, 3.656, 10.032], [3.715, 8.75, 0.547]], "Hf": [[2.56, 4.426, 4.243], [1.526, 10.006, 4.801]], "O": [[2.693, 6.478, 4.187], [3.012, 9.057, 3.771], [4.253, 7.811, 5.836], [6.066, 2.623, 4.075], [7.86, 1.752, 5.82], [8.894, 1.364, 0.692], [10.202, 5.603, 3.232], [6.777, 6.601, 1.183], [6.951, 3.242, 1.429], [4.32, 4.77, 7.667], [2.243, 4.572, 2.044], [6.036, 2.745, 8.963], [3.73, 9.459, 7.753], [5.006, 1.489, 6.581], [5.152, 6.965, 8.281], [1.543, 5.224, 5.894], [5.481, 0.449, 9.348], [6.865, 6.519, 6.464], [0.797, 0.517, 3.056], [6.707, 9.178, 7.189], [10.189, 3.75, 1.663], [7.95, 9.336, 0.118], [3.63, 0.043, 1.205], [9.151, 0.749, 8.38], [7.124, 4.944, 3.99], [7.86, 7.21, 9.253], [2.475, 6.952, 7.766], [3.862, 7.636, 1.953], [0.657, 3.026, 7.515], [5.187, 0.004, 4.088], [1.387, 7.048, 1.5], [8.525, 0.135, 3.188], [4.794, 4.938, 2.412], [8.624, 2.562, 3.434], [6.784, 5.172, 9.151], [8.764, 3.82, 9.633], [2.924, 0.892, 5.479], [3.751, 1.954, 3.126], [3.856, 3.421, 5.359], [5.856, 7.433, 3.74], [10.202, 0.657, 5.669], [0.057, 8.534, 8.756], [8.627, 7.382, 4.958], [1.04, 2.243, 10.111], [1.425, 8.452, 6.154], [9.773, 6.311, 0.252], [6.394, 3.901, 6.573], [2.387, 8.424, 9.815], [9.235, 4.047, 5.352], [0.173, 9.483, 0.786], [2.327, 4.703, 9.573], [3.877, 2.857, 0.576], [0.612, 8.401, 3.585], [8.906, 8.001, 2.246], [4.421, 5.865, 0.0], [3.39, 2.254, 8.296], [1.114, 3.146, 3.947], [6.278, 0.642, 1.646], [9.549, 5.706, 7.637], [1.586, 0.32, 7.751], [5.394, 8.426, 0.088]], "Y": [[6.936, 0.982, 7.606], [1.942, 2.033, 1.937], [8.626, 7.853, 7.202]]}}, "run_times": ["melt and quench on the learned potential PET-MAD-S 1.6 (with VASP's single points, to correct its pressure), 6 runs (101 atoms): 5,265 to 5,529 s each on 4 vCPUs (AMD EPYC).", "r²SCAN+rVV10 relaxation in VASP, 6 runs (101 atoms): 196 to 526 s each on 16 vCPUs (AMD EPYC, Intel Xeon).", "r²SCAN response to a field in VASP, 4 runs (101 atoms): 630 to 1,263 s each on 16 vCPUs (AMD EPYC, Intel Xeon).", "r²SCAN+rVV10 force constants in VASP, 4 runs (101 atoms): 474 to 928 s each on 16 vCPUs (AMD EPYC, Intel Xeon).", "r²SCAN+rVV10 elastic constants in VASP, 6 runs (101 atoms): 639 to 955 s each on 16 vCPUs (AMD EPYC).", "HSE06 levels in VASP, 4 runs (101 atoms): 120 to 206 s each on 16 vCPUs (AMD EPYC, Intel Xeon).", "r²SCAN optical spectrum in VASP, 4 runs (101 atoms): 358 to 676 s each on 16 vCPUs (AMD EPYC, Intel Xeon)."]}